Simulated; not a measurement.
{"formula": "YTa2Pd9", "space_group": "P4/mmm", "property": "Bader charges", "method": {"name": "r²SCAN, with Bader's analysis of the density", "program": "our DFT code", "known_error": "In our tests on over 100 crystals, our DFT code's and VASP's mean charges of an element differed by 0.01 e in the median, and by about 0.3 e at most, in perchlorates, where our DFT code's match a calculation with all the electrons."}, "notes": ["Sites are numbered by element in the order of the structure's list, and are given only where an element's atoms differ by 0.05 e or more.", "A Bader charge is not an oxidation state: in a salt it's usually smaller, and in an alloy it also counts how the atoms share the space.", "Our own script averages the atoms' charges, and gives any maximum of the density on a bond between two like atoms of a non-metal or metalloid to those atoms.", "Electrons between the atoms, as in an electride, count as an atom's unless the density has a maximum there.", "The values leave out spin–orbit coupling."], "caution": "The crystal's structure or ground state is in some doubt; see the notes after the results.", "structure": {"cell": {"a": 3.979, "c": 12.014}, "sites": [["Y", "1a", 0, 0, 0], ["Ta", "2g", 0, 0, 0.3334], ["Pd", "1c", 0.5, 0.5, 0], ["Pd", "2e", 0, 0.5, 0.5], ["Pd", "2h", 0.5, 0.5, 0.3409], ["Pd", "4i", 0, 0.5, 0.1798]], "relaxed_in": "r²SCAN", "starting_structure": "a calculated one from the Alexandria database"}, "values": {"mean_charges_e": {"Y": 1.73, "Ta": 1.55, "Pd": -0.54}, "charges_of_unlike_sites_e": {"Pd1": -0.66, "Pd2": -0.5, "Pd3": -0.48, "Pd4": -0.56}, "mean_basin_volumes_Å3": {"Y": 13.0, "Ta": 13.3, "Pd": 16.7}}, "ground_state": {"method": "r²SCAN", "program": "our DFT code", "energy_above_hull_meV_per_atom": 77, "magnetic_order": "ferromagnetic", "kind_of_order_is_decided_in_this_method": false}, "notes_on_the_results": {"notes": ["The remaining notes are on the crystal's structure and ground state.", "The magnetic order is undecided, since the lowest states are too close to rank with confidence. DFT often gives a metal weak moments that the real one lacks, so this one's may not be real."]}, "run_times": {"this_property": ["Our DFT code, r²SCAN single point with Bader charges (12 atoms, 486 k-points, spin-polarised): 39 s on 16 vCPUs (Intel Xeon)."]}}